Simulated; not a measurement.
{"formula": "WMoSeS3", "space_group": "P3m1", "property": "Pockels effect", "method": {"name": "r²SCAN perturbation theory for χ⁽²⁾, the Raman tensors and the Born charges, and r²SCAN+rVV10 finite displacements for the vibrations at Γ, in a clamped cell at 0 K and at low optical frequency", "program": "The DFT code, with our own scripts for combining those by Veithen, Gonze and Ghosez's formula", "known_error": "In our tests on three crystals whose gaps in r²SCAN are under 1.5 eV, CdSe's r was 0.9 times the measured one, GaAs's 1.4 times, and CuCl's had the wrong sign."}, "notes": ["r is in Voigt's notation, with x along a and z along c. Symmetry gives the entries that aren't listed, and all change sign in the inverted crystal.", "Each largest value is over all polarisations of the light and directions of the field. The field's sense, which isn't given, is the one that makes r positive, and its parts' signs follow that.", "A field E changes the refractive index n by −n³rE/2.", "The values leave out spin–orbit coupling."], "caution": "The crystal's structure or ground state is in some doubt; see the notes after the results.", "values": {"largest_r_pm_per_V": 0.19, "largest_n3r_pm_per_V": 4.79, "largest_n3r_over_the_permittivity_along_the_field_pm_per_V": 0.5, "of_the_largest_r": {"light_polarised": "along c", "field": "along c", "electrons_part_pm_per_V": 0.19, "ions_part_pm_per_V": 0.01, "clamped_permittivity_along_the_field": 5.86, "vibrations_that_give_most": [{"frequency_cm-1": 423, "part_pm_per_V": -0.01, "kinetic_energy": "100% on S"}]}, "of_the_largest_n3r": {"light_polarised": "at θ = 75° from z and φ = 30° from x", "field": "at θ = 67° from z and φ = 30° from x", "refractive_index": 3.615, "r_pm_per_V": 0.1, "electrons_part_pm_per_V": 0.1, "ions_part_pm_per_V": 0.0, "vibrations_that_give_most": [{"frequency_cm-1": 379, "part_pm_per_V": 0.02, "kinetic_energy": "60% on S and 40% on Mo"}, {"frequency_cm-1": 295, "part_pm_per_V": -0.02, "kinetic_energy": "61% on Mo and 37% on Se"}]}, "of_the_largest_n3r_over_the_permittivity": {"light_polarised": "at θ = 59° from z and φ = 30° from x", "field": "at θ = 18° from z and φ = 30° from x", "refractive_index": 3.225, "r_pm_per_V": 0.1, "electrons_part_pm_per_V": 0.1, "ions_part_pm_per_V": 0.0, "clamped_permittivity_along_the_field": 6.72, "vibrations_that_give_most": [{"frequency_cm-1": 379, "part_pm_per_V": 0.01, "kinetic_energy": "60% on S and 40% on Mo"}, {"frequency_cm-1": 295, "part_pm_per_V": -0.01, "kinetic_energy": "61% on Mo and 37% on Se"}]}, "r_pm_per_V": {"r33": -0.19, "r22": 0.07, "r51": -0.06, "r13": -0.03}, "electrons_parts_pm_per_V": {"r33": -0.19, "r22": 0.06, "r51": -0.06, "r13": -0.03}, "ions_parts_pm_per_V": {"r33": -0.01, "r22": 0.0, "r51": 0.0, "r13": 0.0}, "refractive_indices_for_light_polarised": {"across c": 3.797, "along c": 2.416}}, "structure": {"cell": {"a": 3.201, "c": 25.276}, "sites": [["W", "1a", 0, 0, 0], ["W", "1b", "1/3", "2/3", 0.2461], ["Mo", "1a", 0, 0, 0.4917], ["Mo", "1b", "1/3", "2/3", 0.7455], ["Se", "1a", 0, 0, 0.6784], ["Se", "1a", 0, 0, 0.8125], ["S", "1a", 0, 0, 0.1847], ["S", "1a", 0, 0, 0.3075], ["S", "1b", "1/3", "2/3", 0.0614], ["S", "1b", "1/3", "2/3", 0.4305], ["S", "1b", "1/3", "2/3", 0.5529], ["S", "1b", "1/3", "2/3", 0.9386]], "relaxed_in": "r²SCAN+rVV10", "starting_structure": "a calculated one from the Alexandria database"}, "ground_state": {"method": "r²SCAN+rVV10", "program": "dft", "energy_above_hull_meV_per_atom": 10, "magnetic_order": "none"}, "notes_on_the_results": {"notes": ["The electrons' response keeps r²SCAN's own gap, which is about 1.1 eV on its k-mesh, though a mesh can miss the band edges. The cell is clamped, as above its acoustic resonances, so the part that a piezoelectric strain adds is left out.", "The remaining notes are on the crystal's structure and ground state.", "At its size, the gap in r²SCAN+rVV10 is typically 20 to 40% too narrow, by our tests, and can be under half the real one."]}, "run_times": {"this_property": ["r²SCAN DFPT Raman tensors and χ⁽²⁾ with their ground state (12 atoms, 49 k-points, 338-point k-mesh for the density and further k-points of its own for the field's response): 2.6 min on 16 vCPUs (AMD EPYC).", "r²SCAN+rVV10 finite-difference Γ-point phonons with their ground state (12 atoms, 144 k-points): 2.0 min on 16 vCPUs (AMD EPYC).", "r²SCAN DFPT permittivity and Born charges with their ground state (12 atoms, 144 k-points, further k-points of its own for the field's response): 33 s on 16 vCPUs (AMD EPYC).", "Together these used 82 vCPU-minutes."]}}